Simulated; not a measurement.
{"formula": "Hg3PaSe2F6", "space_group": "C2/m", "property": "Bader charges", "method": {"name": "r²SCAN+rVV10, with Bader's analysis of the density", "program": "our DFT code", "known_error": "In our tests on over 100 crystals, our DFT code's and VASP's mean charges of an element differed by 0.01 e in the median, and by about 0.3 e at most, in perchlorates, where our DFT code's match a calculation with all the electrons."}, "notes": ["Sites are numbered by element in the order of the structure's list, and are given only where an element's atoms differ by 0.05 e or more.", "A Bader charge is not an oxidation state: in a salt it's usually smaller, and in an alloy it also counts how the atoms share the space.", "Our own script averages the atoms' charges, and gives any maximum of the density on a bond between two like atoms of a non-metal or metalloid to those atoms.", "The values leave out spin–orbit coupling.", "The remaining notes are on the crystal's structure and ground state.", "Few compounds of Pa have been made, so a missing competing phase is likelier than usual.", "r²SCAN+rVV10 can choose the wrong magnetic order, or give one to a crystal that really has none."], "caution": "The crystal's structure or ground state is in some doubt; see the notes after the results.", "values": {"mean_charges_e": {"Hg": 0.48, "Pa": 3.27, "Se": -0.22, "F": -0.71}, "charges_of_unlike_sites_e": {"Hg1": 0.34, "Hg2": 0.55}, "mean_basin_volumes_Å3": {"Hg": 26.9, "Pa": 14.8, "Se": 26.8, "F": 13.7}}, "structure": {"cell": {"a": 14.848, "b": 7.778, "c": 4.046, "beta": 97.69}, "sites": [["Hg", "2a", 0, 0, 0], ["Hg", "4e", 0.25, 0.25, 0], ["Pa", "2d", 0, 0.5, 0.5], ["Se", "4i", 0.1879, 0, 0.281], ["F", "4i", 0.4186, 0, 0.9537], ["F", "8j", 0.0892, 0.2896, 0.5545]], "relaxed_in": "r²SCAN+rVV10", "starting_structure": "a calculated one from the Alexandria database"}, "ground_state": {"method": "r²SCAN+rVV10", "program": "our DFT code", "energy_above_hull_meV_per_atom": 35, "magnetic_order": "antiferromagnetic"}, "notes_on_the_results": {"notes": ["The remaining notes are on the crystal's structure and ground state.", "The ground state's band edges weren't searched for again with spin–orbit coupling, so its gap with that may be too wide.", "In r²SCAN+rVV10, a gap as narrow as this crystal's is often half the real one, or less."]}, "run_times": {"this_property": ["Our DFT code, r²SCAN+rVV10 single point with Bader charges (24 atoms, 240 k-points, spin-polarised): 1.9 min on 16 vCPUs (Intel Xeon)."]}}